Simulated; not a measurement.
{"formula": "Ta2Ru5ZnB2", "space_group": "P4/mbm", "property": "electric field gradients and quadrupole couplings", "method": {"name": "r²SCAN", "program": "dft", "known_error": "In our tests on 74 crystals, 83 quadrupole couplings of various elements lay typically 10% from the measured ones, and within 25% four times in five, though small ones can be far off."}, "notes": ["The gradients are for atoms at rest. Vzz is the tensor's principal value of largest size. A coupling is the size of eQVzz/h, for the isotope's tabulated quadrupole moment Q (Stone, IAEA, INDC(NDS)-0833, 2021). A site's number counts its element's sites in the structure's order.", "Spin–orbit coupling is left out, which can move the gradients at and beside Ta. In our tests it moved some heavy elements' by next to nothing, and Bi's in Bi₂Se₃ by over half."], "caution": "Some of these results are doubtful; see the notes after them.", "values": {"sites": {"Ta": {"Vzz_1e21_V_per_m2": 9.36, "asymmetry": 0.05, "isotope": "181Ta", "quadrupole_coupling_size_MHz": 717, "highest_NQR_line_MHz": 154}, "Ru1": {"Vzz_1e21_V_per_m2": 5.12, "asymmetry": 0.84, "isotope": "101Ru", "quadrupole_coupling_size_MHz": 57.0, "highest_NQR_line_MHz": 15.5}, "Ru2": {"Vzz_1e21_V_per_m2": -1.73, "asymmetry": 0.5, "isotope": "101Ru", "quadrupole_coupling_size_MHz": 19.3, "highest_NQR_line_MHz": 5.53}, "Zn": {"Vzz_1e21_V_per_m2": 0.38, "asymmetry": 0.0, "isotope": "67Zn", "quadrupole_coupling_size_MHz": 1.12, "highest_NQR_line_MHz": 0.336}, "B": {"Vzz_1e21_V_per_m2": 0.29, "asymmetry": 0.39, "Vzz_axis": "at right angles to c", "isotope": "11B", "quadrupole_coupling_size_MHz": 0.288, "highest_NQR_line_MHz": 0.148}}}, "structure": {"cell": {"a": 9.196, "c": 3.004}, "sites": [["Ta", "4g", 0.1768, 0.6768, 0], ["Ru", "2c", 0, 0.5, 0.5], ["Ru", "8j", 0.0714, 0.2149, 0.5], ["Zn", "2a", 0, 0, 0], ["B", "4g", 0.3741, 0.8741, 0]], "relaxed_in": "r²SCAN", "starting_structure": "a calculated one from the Alexandria database"}, "ground_state": {"method": "r²SCAN", "program": "dft", "energy_above_hull_meV_per_atom": 0, "magnetic_order": "none"}, "notes_on_the_results": {"notes": ["By Löwdin's projections, B's p orbital along the axis of Vzz holds 0.89 electrons, and the two across it 0.89 each on average. These counts move charge from anions to cations, so they compare only between sites with like neighbours, and to about 0.03 electron. In our tests an imbalance of under 0.2 electron followed the gradient poorly.", "At Ta, Ru1, Ru2 and Zn, a coarser mesh of k-points may change the gradient by up to a quarter, or by 0.04 × 10²¹ V/m² where it is small.", "Where the asymmetry is near 1, Vzz's sign and axis say little."]}, "run_times": {"this_property": ["r²SCAN single point with electric field gradients, 2 runs (20 atoms): 9 s (352 k-points) and 14 s (700 k-points) on 16 vCPUs (AMD EPYC).", "r²SCAN single point (20 atoms, 352 k-points): 10 s on 16 vCPUs (AMD EPYC).", "Together these used 8.8 vCPU-minutes."]}}